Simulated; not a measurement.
{"formula": "KSb", "space_group": "P2_1/c", "property": "relaxed structure and ground state", "method": {"name": "PBEsol", "program": "dft", "in_general": "The crystal is relaxed with density functional theory in a plane-wave PAW code, using PBEsol, a GGA functional, with spin. DFT starts from a learned potential's guess (PET-MAD or PET-OMat) where that lies near the starting structure, and from the starting structure too where the guess goes far. A few collinear magnetic orders are tried wherever a moment survives, and the relaxation keeps the starting symmetry unless such an order lowers it. All this is at 0 K, for perfectly ordered crystals, without zero-point energy, spin–orbit coupling, a Hubbard U or long-range dispersion forces."}, "structure": {"cell": {"a": 7.133, "b": 6.948, "c": 13.306, "beta": 114.97}, "sites": [["K", "4e", 0.2201, 0.0996, 0.3304], ["K", "4e", 0.2418, 0.6672, 0.5338], ["Sb", "4e", 0.3183, 0.1668, 0.6219], ["Sb", "4e", 0.3215, 0.5995, 0.2873]], "relaxed_in": "PBEsol", "starting_structure": "a measured one from the Crystallography Open Database", "before_relaxation": {"space_group": "P2_1/c", "cell": {"a": 7.156, "b": 6.917, "c": 13.355, "beta": 115.17}, "sites": [["K", "4e", 0.2189, 0.101, 0.3318], ["K", "4e", 0.2395, 0.6668, 0.5317], ["Sb", "4e", 0.3191, 0.1662, 0.6231], ["Sb", "4e", 0.3222, 0.6009, 0.2865]]}}, "values": {"volume_Å3_per_atom": 37.36, "density_g_per_cm3": 3.57, "formation_energy_eV_per_atom": -0.424, "band_gap_eV": 0.68, "least_direct_gap_eV": 0.71, "magnetic_order": "none"}, "measured": ["Measured at an unlisted temperature: a = 7.156 Å, b = 6.917 Å, c = 13.355 Å and β = 115.17° (Zeitschrift für Kristallographie 155, 307, 1981; COD 8103558). The relaxed volume is 0.1% smaller. In the measured cell, the relaxed fractional coordinates put every atom within 0.03 Å of its measured place."], "notes_on_the_results": {"notes": ["Relaxed KSb: space group P2_1/c, 16 atoms in the primitive cell, 37.36 Å³ per atom, 3.57 g/cm³", "Neighbours: K1 has 6 Sb at 3.50 to 3.67 Å and 2 K at 3.84 and 4.00 Å [1 more Sb at 4.18 Å]. K2 has 6 Sb at 3.54 to 3.82 Å and 3 K (1 at 3.84, 1 at 3.94 and 1 at 4.00 Å) [1 more Sb at 4.32 Å]. Sb1 has 2 Sb at 2.84 and 2.87 Å (109° apart) and 6 K at 3.53 to 3.82 Å [1 more K at 4.32 Å]. Sb2 has 2 Sb at 2.84 and 2.87 Å (114° apart) and 6 K at 3.50 to 3.64 Å [1 more K at 4.18 Å].", "Formation energy: −0.424 eV per atom, from bcc K (space group Im-3m) and rhombohedral Sb (space group R-3m).", "Magnetism: no moments survive from a start with parallel spins.", "Band gap (PBEsol): 0.68 eV, indirect, from a point near k = (0.14, 0, 0.3) to a point near k = (0.25, 0, −0.06). At their nearest, the two edges' k-points lie 0.17 Å⁻¹ apart. The least direct gap is 0.71 eV, at a point near k = (0.23, 0, −0.02). Here k is in the reciprocal axes of the conventional cell."]}, "run_times": {"this_calculation": ["PBEsol single point (16 atoms, 18 k-points, spin-polarised): 36 s on 4 vCPUs (Intel Xeon).", "PBEsol relaxation, 2 runs (16 atoms): 10 s (36 k-points, 7 steps) and 10 s (72 k-points, 2 steps) on 16 vCPUs (AMD EPYC).", "PBEsol single point with band energies, 3 runs (16 atoms, 48 k-points): from 9 s to 46 s (both of those: bands at 33 k-points) on 16 vCPUs, summing to 72 s.", "Together these used 27 vCPU-minutes."]}}